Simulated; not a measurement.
{"formula": "CrTe2", "space_group": "P-3m1", "property": "orbital make-up of the electronic states", "method": {"name": "r²SCAN+rVV10, with Löwdin's projections of the states", "program": "our DFT code", "known_error": "In our tests on 61 crystals, our DFT code and VASP agreed within 0.05 eV on a centre and 1 point on a share nine times in ten, but another choice of orbitals often changes a share by 10 to 60% of itself, and typically moves a centre by 0.1 eV, or by 0.3 for an early metal's d and 0.7 for a metal's p."}, "notes": ["Our DFT code projects the states on free atoms' orbitals, made orthogonal by Löwdin's method, and our own script averages over energy, so counts and shares are approximate.", "A shell's centre is the mean energy of the middle 80% of its filled states, over all its element's atoms, and its marks are the means around their 10% and 90% points. Its count includes its share of the bonds, so a formally empty shell has one too.", "Energies are from the Fermi level, and states are counted down to −17 eV. A shell may have gaps between its marks, so its centre is a mean and needn't be a level. Weight in a distant band can pull a mark far out, and the centre too.", "Densities of states are of both spins, and are converged to about 5%, except beside narrow peaks and in dips. Those at the Fermi level are averaged over about 0.1 eV, so beside a steep edge they take in its tail.", "The rest of the states lies in shells that aren't named, such as most elements' outer s, or in no orbital, as between the atoms. Most metals' empty p shells aren't projected on, so their neighbours' counts and shares take in part of that weight.", "These states are calculated without spin–orbit coupling, which would split Te 5p.", "The remaining notes are on the crystal's structure and ground state.", "r²SCAN+rVV10 can give a metal moments that are too large, or that the real one lacks, and can choose the wrong order.", "r²SCAN's large moments on Cr made several metals' volumes over 5% too large in our tests."], "caution": "The crystal's structure or ground state is in some doubt; see the notes after the results.", "values": {"filled_shells": {"Cr 3d": {"electrons_per_atom": 5.0, "centre_eV": -1.8, "lower_mark_eV": -4.0, "upper_mark_eV": -0.7}, "Te 5s": {"electrons_per_atom": 1.8, "centre_eV": -10.86, "lower_mark_eV": -11.8, "upper_mark_eV": -7.8}, "Te 5p": {"electrons_per_atom": 4.3, "centre_eV": -2.46, "lower_mark_eV": -4.4, "upper_mark_eV": -0.6}}, "states_at_the_fermi_level_per_eV_per_atom": 0.43, "mean_states_per_eV_per_atom_in_ranges_from_the_fermi_level": {"−1.5 to 0 eV": 1.07, "−0.3 to 0 eV": 0.52, "0 to 0.3 eV": 0.38, "0 to 1.5 eV": 0.25}, "shares_at_the_fermi_level_percent": {"Te 5p": 70, "Cr 3d": 25, "Te 5s": 2, "the rest": 3}, "states_at_the_fermi_level_per_eV_per_atom_of_its_element": {"Cr 3d": 0.32, "Te 5s": 0.012, "Te 5p": 0.45}}, "structure": {"cell": {"a": 3.837, "c": 6.116}, "sites": [["Cr", "1a", 0, 0, 0], ["Te", "2d", "1/3", "2/3", 0.2517]], "relaxed_in": "r²SCAN+rVV10", "starting_structure": "a calculated one from the Materials Project"}, "ground_state": {"method": "r²SCAN+rVV10", "program": "our DFT code", "energy_above_hull_meV_per_atom": 18, "magnetic_order": "ferromagnetic", "kind_of_order_is_decided_in_this_method": false}, "notes_on_the_results": {"notes": ["Within 1.5 eV of the Fermi level the density of states, per eV and atom and averaged over about 0.1 eV, is highest (1.60) at −1.10 eV. It stays above half of that from −2.78 to −0.48 eV, which reaches beyond those 1.5 eV. Within 1.5 eV of the Fermi level it is lowest (0.11) at +1.15 eV.", "The remaining notes are on the crystal's structure and ground state.", "The magnetic order is undecided, since the lowest states are too close to rank with confidence."]}, "run_times": {"this_property": ["Our DFT code, r²SCAN+rVV10 single point with density of states (3 atoms, 726 k-points, 4,400-point k-mesh for the density of states, spin-polarised): 24 s on 16 vCPUs (Intel Xeon)."]}}